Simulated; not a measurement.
{"formula": "GdY2Mg3ZnGa2", "space_group": "Amm2", "property": "magnetic ground state among collinear orders", "method": {"name": "r²SCAN", "program": "dft", "known_error": "On compounds whose moments are Gd's in our tests, it told rightly whether a magnet has a net moment or is an antiferromagnet in 74 of 88, and gave a net moment to 14 of the 68 antiferromagnets. Its competing phases and elements may have used any of our builds. Put on one zero, their energies agreed within 0.13 meV per atom in nine of ten, but about one magnetic run in fifty ended in another state."}, "notes": ["The moments are spins alone, and a site's is that within a sphere whose radius is about 0.4 of its atom's shortest bond.", "r²SCAN can choose the wrong magnetic order in a metal."], "caution": "Some of these results are doubtful; see the notes after them.", "values": {"magnetic_order": "antiferromagnetic", "kind_of_order_is_decided_in_this_method": true, "net_moment_μB_per_formula_unit": 0.0, "site_moments_μB": {"Gd": [7.2, -7.2], "Ga": [0.03, -0.03]}, "list_of_orders": [{"order": "the ground state's order (spins opposed in none of the Gd–Gd pairs at 4.39 Å, all at 7.30 Å and half at 7.33 Å)", "energy_meV_per_magnetic_atom": -16.6}, {"order": "spins opposed in none of the Gd–Gd pairs at 4.39 Å, none at 7.30 Å and all at 7.33 Å", "energy_meV_per_magnetic_atom": -10.5}, {"order": "spins opposed in all of the Gd–Gd pairs at 4.39 Å, all at 7.30 Å and half at 7.33 Å", "energy_meV_per_magnetic_atom": -2.9}, {"order": "parallel spins", "energy_meV_per_magnetic_atom": 0}]}, "structure": {"cell": {"a": 4.387, "b": 12.705, "c": 7.301}, "sites": [["Gd", "2a", 0, 0, 0], ["Y", "4d", 0, 0.2109, 0.3672], ["Mg", "2b", 0.5, 0, 0.3347], ["Mg", "4e", 0.5, 0.1214, 0.6992], ["Zn", "2a", 0, 0, 0.576], ["Ga", "4e", 0.5, 0.1674, 0.0784]], "relaxed_in": "r²SCAN", "starting_structure": "a calculated one from the Open Quantum Materials Database"}, "ground_state": {"method": "r²SCAN", "program": "dft", "energy_above_hull_meV_per_atom": 0}, "notes_on_the_results": {"notes": ["By their coarse meshes of k-points, the list's energies can be several meV off.", "Spins are parallel out to 4.39 Å, and opposed in all of the Gd–Gd pairs at 7.30 Å and in half at 7.33 Å. The spins form alternating (011) layers, 6.3 Å apart.", "This is the lowest state found from six collinear starts. The list's distances and energies, per Gd, are from rougher runs with fewer k-points, on the structure relaxed from parallel spins. With the full k-points, and relaxed only where that promised a gain, this state lies 15.5 meV per Gd below parallel spins. Relaxing this order promised next to no gain, so its structure is the one to which the parallel start relaxed. The list leaves out further states, from +3.4 up."]}}